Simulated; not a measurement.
{"formula": "CuTiPS5", "space_group": "P-1", "property": "relaxed structure and formation energy", "method": {"name": "r²SCAN+rVV10", "program": "dft", "known_error": "On layered crystals in our tests, it missed measured formation enthalpies by 0.08 eV per atom and volumes by 1.9% on average. Its competing phases and elements may have used one too. Put on one zero, their energies agreed within 0.13 meV per atom in nine of ten, but about one magnetic run in fifty ended in another state."}, "notes": ["A learned potential took the relaxation's first steps, and DFT finished it. No distortion of lower symmetry was looked for, except any that an order of spins or orbitals brings, so the crystal may be unstable against one.", "The hull is built from a list of measured and predicted phases of these elements, in the same method. Most of those were relaxed by a learned potential and then loosely by DFT, which in a few left the potential's cell as it was.", "In our tests the cohesive energies of 22 transition metals missed by 0.4 eV per atom on average, and a compound carries its elements' errors in proportion.", "A label such as Cu1 counts that element's sites, in the structure's order.", "Our list of phases has no other structure of this formula, so none was compared.", "r²SCAN+rVV10 puts Cu's and Ag's filled d levels too high, so such a compound's gap is typically 0.6 to 1.1 eV too narrow, and can close."], "structure": {"cell": {"a": 6.962, "b": 6.861, "c": 14.636, "alpha": 78.11, "beta": 89.94, "gamma": 76.73}, "sites": [["Cu", "2i", 0.0364, 0.3402, 0.3684], ["Cu", "2i", 0.4458, 0.7389, 0.8579], ["Ti", "2i", 0.2268, 0.4994, 0.4999], ["Ti", "2i", 0.2714, 0.5018, 0], ["P", "2i", 0.0648, 0.2145, 0.1527], ["P", "2i", 0.4638, 0.656, 0.6451], ["S", "2i", 0.0073, 0.4676, 0.884], ["S", "2i", 0.0594, 0.2358, 0.5265], ["S", "2i", 0.0939, 0.0833, 0.2867], ["S", "2i", 0.1505, 0.8641, 0.9231], ["S", "2i", 0.2581, 0.5463, 0.33], ["S", "2i", 0.2782, 0.4518, 0.6703], ["S", "2i", 0.3152, 0.1398, 0.0753], ["S", "2i", 0.4121, 0.8914, 0.706], ["S", "2i", 0.4399, 0.7582, 0.5017], ["S", "2i", 0.4767, 0.6053, 0.0976]], "relaxed_in": "r²SCAN+rVV10", "before_relaxation": {"source": "a calculated one from the Open Quantum Materials Database", "space_group": "P-1", "cell": {"a": 6.988, "b": 6.991, "c": 14.72, "alpha": 78.54, "beta": 89.99, "gamma": 77.05}, "sites": [["Cu", "2i", 0.0357, 0.3419, 0.3694], ["Cu", "2i", 0.4479, 0.7316, 0.8594], ["Ti", "2i", 0.2264, 0.4994, 0.5], ["Ti", "2i", 0.2718, 0.5015, 0], ["P", "2i", 0.0628, 0.221, 0.1515], ["P", "2i", 0.4654, 0.652, 0.6454], ["S", "2i", 0.0072, 0.4672, 0.8845], ["S", "2i", 0.0581, 0.2397, 0.5279], ["S", "2i", 0.0917, 0.0903, 0.2849], ["S", "2i", 0.1523, 0.8559, 0.9252], ["S", "2i", 0.2577, 0.5475, 0.3308], ["S", "2i", 0.2785, 0.4515, 0.6695], ["S", "2i", 0.3121, 0.1468, 0.0737], ["S", "2i", 0.4147, 0.8826, 0.7078], ["S", "2i", 0.4422, 0.7527, 0.5028], ["S", "2i", 0.476, 0.6086, 0.0966]]}}, "values": {"formation_energy_eV_per_atom": -0.788, "energy_above_hull_meV_per_atom": 0, "cohesive_energy_eV_per_atom": 4.28, "band_gap_eV": 0.72, "gap_is_direct": false, "least_direct_gap_eV": 0.75, "density_g_per_cm3": 3.02, "volume_Å3_per_atom": 20.78, "magnetic_order": "none", "dimensions_of_bonding": 2, "is_polar": false, "nearest_neighbours_Å": {"P–S": 1.96, "Cu–S": 2.24, "Ti–S": 2.34}, "neighbours": {"Cu1 and Cu2": "4 S at 2.24 to 2.32 Å and 2 Ti at 2.82 to 2.87 Å [CuS₄ tetrahedron, angles 106 to 121°]", "Ti1 and Ti2": "6 S at 2.34 to 2.59 Å and 2 Cu at 2.82 to 2.87 Å [TiS₆ octahedron, uneven bonds, angles 80 to 101°]", "P1 and P2": "4 S at 1.96 to 2.10 Å", "S1 and S9": "1 P at 2.07 to 2.08 Å and 2 Ti at 2.57 to 2.59 Å", "S2 and S10": "1 Cu at 2.25 to 2.27 Å and 2 Ti at 2.34 Å", "S3 and S8": "1 P at 1.96 to 1.97 Å and 1 Cu at 2.24 to 2.29 Å (P–S–Cu 102 to 107°)", "S4, S5, S6 and S7": "1 P at 2.09 to 2.10 Å, 1 Cu at 2.32 Å and 1 Ti at 2.45 to 2.46 Å"}, "shortest_distances_of_other_pairs_Å": {"Ti–Ti": 3.16}, "lowest_mixture_of_other_formulas": [{"formula": "TiP2S6", "space_group": "Fdd2", "share_of_atoms": 0.375, "formation_energy_eV_per_atom": -0.687, "structure_is_from": "the Materials Project"}, {"formula": "Cu3PS4", "space_group": "Pmn2_1", "share_of_atoms": 0.333, "formation_energy_eV_per_atom": -0.376, "structure_is_from": "the Materials Project"}, {"formula": "TiS3", "space_group": "P2_1/m", "share_of_atoms": 0.167, "formation_energy_eV_per_atom": -1.161, "structure_is_from": "the Materials Project"}, {"formula": "TiS2", "space_group": "P-3m1", "share_of_atoms": 0.125, "formation_energy_eV_per_atom": -1.515, "structure_is_from": "the Materials Project"}], "energy_above_that_mixture_meV_per_atom": -22}, "notes_on_the_results": {"notes": ["Through its 4 S, each Cu shares edges with 2 Ti, and corners with 3 P. Through its 6 S, each Ti shares edges with 2 Cu, 2 Ti and 2 P. Through its 4 S, each P shares edges with 2 Ti, and corners with 3 Cu.", "The strongest bonds, judged by their lengths, form layers, and the shortest contact between those is S–S at 3.47 Å.", "The formation energy is relative to fcc Cu, ω-Ti (lower in r²SCAN+rVV10 than its usual form), black P (measured enthalpies usually start from red P or else from white P, which lies higher) and orthorhombic S₈.", "The relaxed crystal is itself among the listed phases, one from OQMD.", "No lower state came from starting with parallel or opposed spins.", "The band gap is indirect, from the zone-boundary point k = (0, 0.5, 0) to the zone-boundary point k = (0, 0, 0.5). The least direct gap lies at Γ. Here k is in the reciprocal axes of the conventional cell."]}, "run_times": {"relaxation_and_ground_state": ["The learned potential PET-MAD, first guess at the structure, which DFT may not use (32 atoms): 20 s on 4 vCPUs (AMD EPYC).", "r²SCAN+rVV10 single point, 4 runs (32 atoms): from 15 s (24 k-points, light settings) to 39 s (96 k-points) on 16 vCPUs, summing to 1.7 min.", "r²SCAN+rVV10 relaxation, 2 runs (32 atoms): 39 s (72 k-points, 2 steps) and 46 s (32 k-points, 7 steps) on 16 vCPUs.", "r²SCAN+rVV10 single point with band energies, 2 runs (32 atoms, 40 k-points): 29 s (bands at 51 k-points) and 45 s (bands at 131 k-points) on 16 vCPUs (AMD EPYC).", "Together these used 71 vCPU-minutes."]}}